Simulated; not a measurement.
{"step": "Ti(CH3CH(CH2)O)* → Ti* + CH3CH(CH2)O*", "face": "C54-TiSi₂(131)", "about": "Part of a network of reactions for the thermal atomic layer deposition of TiSi2 on itself. The slab was cut from the crystal at rev-vdW-DF2's lattice (a = 4.805, b = 8.267, c = 8.541 Å), and is 7.5 Å thick, with its lowest 50% of atoms held and Si and Ti outermost. In rev-vdW-DF2 its surface energy is 10% above that of the lowest face that was tried, (111), at chemical potentials midway between those of the film's equilibria with its two neighbouring solids. In rev-vdW-DF2's tests of this slab with Cl, CO and an adatom, a finer k-mesh than the energies' moved an energy of adsorption by up to 0.01 eV (0.8%), a wider cell (where the site was the same) by 0.008 eV (0.5%), and more held layers by 0.01 eV (0.7%), where the percentages are of those energies' mean size. By rev-vdW-DF2's static energies this ending would take up more Si even at the film's Si-poor limit, so a lone fragment here binds to a face that would probably be partly covered. The film is taken to be this form of the crystal, though it may grow in another, or be amorphous.", "method": "Plane-wave PAW DFT in our DFT code. rev-vdW-DF2 made the structures and vibrations, from starts that learned potentials proposed, and r²SCAN+rVV10, optB88-vdW and RPBE are single points on those structures. optB88-vdW is close kin to rev-vdW-DF2, so their agreement shows little, and RPBE has no dispersion, so it binds large fragments too weakly. A star marks what is adsorbed. Each fragment is alone in its cell on a clean face, where a film that grows is crowded and rough. Energies are electronic, with no zero-point energy unless they say so. The slab is Ti24Si48, with its lowest 36 atoms held, in a cell of 1.11 nm² by 25 Å, with a dipole correction. Its k-mesh is 2×2 shifted for structures and 3×3 shifted for energies, which are extrapolated from a Gaussian smearing of 0.2 eV. Each energy had a search for lower electronic states. rev-vdW-DF2's also tested for a magnet, and the other methods have spin only where it found one. Wavenumbers are with the slab held still, so by the reduced mass the stretch of a bond to one of its atoms is too low, by up to about half where that atom is much the lighter. Reactants and products are each at their lowest found, and apart, from runs that aren't among those timed here. Atoms count as bonded within 1.22 times the sum of their covalent radii plus 0.1 Å, and hollows of different stacking aren't told apart.", "search": "The learned potential PET-MAD began 18 scans and 40 guesses with the bonds half made, and refined the lowest, which it also tried at 24 other places. Another learned potential climbed from 32 copies of the lowest tops. DFT tried 3 of the lowest paths, and a lower one may exist. Moves between sites and conformers are taken to be faster than the step. One calculator jumped between all these structures, which is the likely cause of any warning on its trajectory's energy.", "known_errors": ["Against 15 barriers of small molecules on Ru, Rh, Ir and NiAl, derived from measurements (three are those of functionals that match molecular beams, one of them RPBE), the mean absolute error was 0.41 eV (46% of the mean size) in rev-vdW-DF2, 0.50 (55%) in r²SCAN+rVV10, 0.35 (39%) in optB88-vdW and 0.16 (18%) in RPBE. On average rev-vdW-DF2 put the 7 from the gas 0.56 eV (77%) too low, the 5 splittings on the surface 0.29 eV (31%) too low and the 3 recombinations 0.28 eV (22%) too high. In rev-vdW-DF2, 29 differences between them of over 0.2 eV (0.87 on average) were 58% off, and 86% had the right sign. So rev-vdW-DF2 missed our pass mark (0.2 eV and 25%, with differences under 50% off and 85% right in sign). RPBE met it. Trends between faces are barely tested. No measured case had a halogen, a precursor or a large ligand, or was on Mo or a silicide.", "In all 26 whole reactions that were checked against tabulated enthalpies (of metal halides, carbonyls and RuO₄), all four methods put the way from the gaseous precursor to the film too far uphill, by a mean 1.6 to 1.9 eV a molecule (47% to 57% of the mean size). Their spread doesn't show this error, and how it's shared among the steps is unknown.", "A random 162 steps were searched again on PET-MAD alone, about three times as hard and from another seed. In rev-vdW-DF2 its top was over 0.1 eV lower (about 14% of a typical barrier) in 24, and that much higher in 11. Only 10 of the lower ones were converged saddles that lead to the products, and those were at most 0.5 eV lower.", "As a test of the program alone, VASP made r²SCAN+rVV10 single points on the same structures for 1099 steps of smaller fragments without spin. Its barriers differed from our DFT code's by a mean 0.004 eV (0.6% of their mean size), and by at most 0.03."], "outcome": "The top is a saddle that was converged on DFT's forces, with a negative curvature along its mode. DFT relaxations from its two sides gave the structures before and after it. Those could stop at 0.05 eV/Å, so either may be a shelf and no true minimum.", "top_above_the_reactants_eV": {"rev-vdW-DF2": 0.87, "r²SCAN+rVV10": 1.06, "optB88-vdW": 0.89, "RPBE": 0.99, "range": "0.19 eV, 20% of their mean size (0.19 eV without RPBE)"}, "reaction_energy_eV": {"rev-vdW-DF2": 0.4, "r²SCAN+rVV10": 0.52, "optB88-vdW": 0.49, "RPBE": 0.67, "range": "0.27 eV, 52% of their mean size (0.12 eV without RPBE)", "signs": "agree"}, "rates": {"about": "By transition-state theory, at kT/h over the highest in free energy of the top and the two sides, with no tunnelling, diffusion or count of equivalent paths. Where two fragments meet, a constant is per site, and is to be multiplied by both coverages. The adsorbate's atoms vibrate harmonically on a rigid slab, with imaginary modes and those under 50 cm⁻¹ raised to that, which understates the entropy of what is loosely bound.", "°C": [200, 300, 400], "forward": {"rev-vdW-DF2_zero_point_change_to_the_top_eV": 0.02, "rev-vdW-DF2_prefactor_over_the_top_at_300_°C_per_s": "1.7e+12", "log10_rate_constant_per_s": {"rev-vdW-DF2": [2.7, 4.3, 5.5], "r²SCAN+rVV10": [0.7, 2.7, 4.1], "optB88-vdW": [2.5, 4.2, 5.4], "RPBE": [1.5, 3.3, 4.6], "range": [2.0, 1.6, 1.4], "range_without_RPBE": [2.0, 1.6, 1.4]}}, "backward": {"rev-vdW-DF2_zero_point_change_to_the_top_eV": -0.02, "rev-vdW-DF2_prefactor_over_the_top_at_300_°C_per_s": "8.2e+12", "log10_rate_constant_per_s": {"rev-vdW-DF2": [8.0, 8.9, 9.5], "r²SCAN+rVV10": [7.3, 8.3, 9.0], "optB88-vdW": [8.8, 9.5, 10.1], "RPBE": [9.7, 10.3, 10.7], "range": [2.4, 2.0, 1.7], "range_without_RPBE": [1.5, 1.2, 1.1]}}}, "in_rev-vdW-DF2": {"apart": {"Ti(CH3CH(CH2)O)*": "Ti to 3 Si and 2 Ti; O to 1 Ti", "Ti*": "Ti to 4 Si and 1 Ti", "CH3CH(CH2)O*": "C to 1 Si and 1 Ti; H to 1 Ti; O to 1 Ti"}, "along_the_path": {"before": {"eV_against_the_top_on_the_structures_mesh": -0.48, "parting_Ti1–O11_Å": 2.01, "bonded": "Ti to 4 Si and 2 Ti; C to 1 Si; O to 1 Ti"}, "top": {"eV_against_the_top_on_the_structures_mesh": 0.0, "parting_Ti1–O11_Å": 3.06, "bonded": "Ti to 4 Si and 2 Ti; C to 1 Si; O to 1 Ti"}, "after": {"eV_against_the_top_on_the_structures_mesh": -0.32, "parting_Ti1–O11_Å": 4.17, "bonded": "Ti to 4 Si and 2 Ti; C to 1 Si and 1 Ti; H to 1 Ti; O to 1 Ti"}}, "at_the_top": {"bonds_to_the_slab_Å": {"Ti1–Si(s)": [2.31, 2.62, 2.69, 2.72], "Ti1–Ti(s)": [2.81, 3.29], "C2–Si(s)": [1.97], "O11–Ti(s)": [1.86]}, "own_bonds_Å": {"C2–C5": 1.54, "C5–C7": 1.52, "C5–O11": 1.43}, "bader_charge_e": -0.21, "bader_charges_e": {"Ti1": 0.99, "C2": -0.59, "C5": 0.51, "C7": 0.03, "O11": -1.12}, "work_function_eV": {"clean": 4.38, "with_it": 3.84}, "d_band_centre_of_the_bonded_atoms_when_clean_eV": 1.09, "largest_move_of_a_slab_atom_Å": 0.5, "wavenumbers_cm-1": "23i 65 111 127 147 177 223 248 284 321 442 545 579 727 830 905 952 1018 1090 1120 1147 1288 1291 1350 1386 1432 1437 2788 2922 2938 2980 3005 3017", "structure_Å": "Ti1 0.00 0.00 1.15; C2 3.49 -3.91 2.12; H3 3.04 -4.82 2.56; H4 4.52 -3.83 2.50; C5 2.68 -2.68 2.55; H6 3.27 -1.77 2.26; C7 2.43 -2.64 4.05; H8 3.38 -2.66 4.61; H9 1.82 -3.50 4.35; H10 1.89 -1.72 4.33; O11 1.43 -2.60 1.86; Ti(s) -2.10 0.51 -0.65; Si(s) 0.38 -0.80 -0.98; Si(s) 2.05 1.21 0.06; Si(s) -1.66 -1.91 0.14; Ti(s) 0.93 -2.98 0.10; Si(s) -0.60 2.40 0.10; Si(s) 3.40 -4.10 0.17"}}, "run_times": ["a search for a fragment's poses with the learned potential PET-MAD (83 atoms): 606 s on 16 vCPUs (AMD EPYC).", "a search for a step's saddles with the learned potential PET-MAD (83 atoms): 2,326 s on 16 vCPUs (Intel Xeon).", "rev-vdW-DF2 search for a saddle and its ends in our DFT code, with the learned potential PET-MAD choosing the steps, 2 runs (83 atoms): 686 to 740 s each on 16 vCPUs (AMD EPYC, Intel Xeon).", "rev-vdW-DF2 relaxation of a slab in our DFT code (72 atoms): 31 s on 16 vCPUs (AMD EPYC).", "rev-vdW-DF2 single point on a slab in our DFT code, with a search for lower electronic states, 3 runs (72 to 83 atoms): 14 to 516 s each on 16 vCPUs (AMD EPYC, Intel Xeon).", "r²SCAN+rVV10 single point on a slab in our DFT code, with a search for lower electronic states, 2 runs (72 to 83 atoms): 98 to 104 s each on 16 vCPUs (AMD EPYC).", "optB88-vdW single point on a slab in our DFT code, with a search for lower electronic states, 2 runs (72 to 83 atoms): 31 to 49 s each on 16 vCPUs (AMD EPYC).", "RPBE single point on a slab in our DFT code, with a search for lower electronic states, 2 runs (72 to 83 atoms): 40 to 42 s each on 16 vCPUs (AMD EPYC, Intel Xeon).", "searches for saddles and their ends with a learned potential, and not DFT (83 atoms): 29 s on one shared H100.", "rev-vdW-DF2 force constants of an adsorbate by finite differences in our DFT code, 2 runs (83 atoms): 541 to 934 s each on 16 vCPUs (Intel Xeon)."]}